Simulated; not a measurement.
{"material": "amorphous SiO₂/largely crystalline HfO₂ with an oxide layer of 50% Ra and 50% Yb", "family": "dipole layers between amorphous silica and largely crystalline hafnia", "design": {"dopant": "Yb", "codopant": "Ra", "share": 50}, "added_cations_1e14_per_cm2": {"Ra": 3.63, "Yb": 3.63}, "method": "Learned potentials made this structure. NEP89 quenched the two films, and PET-MAD relaxed them, and then, with every mass set to 25 u, melted the middle of the stack at 5000 K, held it at 3200 K for 4.5 ps, cooled it to 1400 K in 9 ps and then to 100 K, and relaxed it. r²SCAN in VASP at 420 eV (PAW, Γ point, dipole correction) then relaxed it for up to 12 steps, towards 0.12 eV/Å. Atoms tagged 0 stayed where the potentials put them, and those tagged 2 moved as one body. A threshold shift is the vacuum step of a blank, which is the same stack with a layer of HfO₂, less this stack's. The learned potential is poor for open 4f shells, so it melted Lu in place of Yb, and only the DFT relaxation tells the two apart. There Yb is trivalent, with its 4f electrons held in the core, so their levels are left out of the gap. Our DFT code has no PAW file of Eu, Gd or Yb with 4f in the core, so VASP calculated these cells. The undoped ones are our DFT code's.", "check_against_measurements": "This method missed its check: for six elements, differences between mean shifts were 0.32 V off, where 0.25 was allowed and predicting no change gives 0.44. That supports a large change's direction, and not its size. The other quantities are unchecked. No measured shift was compared for Ra. No measured shift was compared for Yb.", "limits": "There is no silicon channel, gate metal or fixed charge, and the layer was put at the interface by hand. The potentials have no explicit long-range electrostatics. PET-MAD's energies favour large dipoles more than r²SCAN's do, so it probably exaggerates differences between layers. The slab's free faces can set its gap. The melt's height is fixed by an assumed volume for each oxide, which the added thickness mostly repeats.", "note": "This is one small glass. Its step scatters from glass to glass by 0.6 to 1.2 V, depending on the layer, so only the mean of many is a prediction. A state's shares are of its weight inside VASP's PAW spheres, and another division would give other shares.", "zero_of_the_shifts": "The blank only adds HfO₂ to HfO₂, which should shift nothing, yet its vacuum step lies 0.26 ± 0.05 V from that of the stack with no layer, for an unknown cause. So the zero of these shifts is unsure by about that much, and those from the blank were mostly more negative than the measured ones.", "threshold_shift_of_all_cells_V": {"mean": -0.791, "standard_error": 0.085, "cells": 128, "mean_from_the_stack_with_no_layer": -0.526}, "r2SCAN": {"vacuum_step_hafnia_less_silica_eV": -0.698, "slab_gap_eV": 4.0, "highest_filled_state_shares": {"Si": 0.0, "O": 0.79, "Hf": 0.01, "Ra": 0.0, "Yb": 0.2}, "lowest_empty_state_shares": {"Si": 0.01, "O": 0.27, "Hf": 0.49, "Ra": 0.11, "Yb": 0.11}, "threshold_shift_V": -0.83, "largest_force_left_eV_per_angstrom": 0.224, "dopants": {"Ra": {"effective_coordination_number": 4.96, "oxygen_bond_angstrom": 2.749, "share_of_its_oxygens_on_Si": 0.3, "share_of_its_oxygens_on_Hf": 0.7}, "Yb": {"effective_coordination_number": 5.13, "oxygen_bond_angstrom": 2.196, "share_of_its_oxygens_on_Si": 0.47, "share_of_its_oxygens_on_Hf": 0.53}}, "Si_O_Si_bridges": 44, "oxygens_on_one_Si": 8, "O_O_bonds": 0}, "structure_from_the_learned_potentials": {"cell_angstrom": [10.5, 10.5, 30.0], "elements": "Si O O O O O O O O O Si O Si O O Si Si Si O O O O Si O O O O O Si O O Si O O O Si Si O O O O O O O O Si O Si O O Si Si Si O Si Si Si Si O O Si O O Si O O O Si O O Si O O O Hf Hf Hf O O Hf Hf O O O O Hf O O O Hf O O Hf O O O Hf O O Hf Hf Hf O Hf O O O O Hf O Hf O O O Hf Hf O O O O Hf O Hf O Hf O O O O Hf O O O O O O O Hf O O O O Hf Hf Ra Yb O O O Ra O Yb Ra Yb Yb O O Ra O O O O", "tags": "101111111000101100001001001001001111110001001000101111111000110011000111211211111111222211121212121221211221222221112122212122121222112111211222111111111111111111", "positions_angstrom": [[10.045, 6.224, 13.7], [1.604, 3.578, 8.809], [8.992, 1.626, 9.847], [2.864, 9.783, 10.284], [6.708, 5.349, 12.121], [8.093, 9.662, 9.983], [7.163, 10.402, 12.451], [6.213, 3.257, 13.943], [5.488, 9.393, 10.657], [5.848, 6.997, 9.172], [1.526, 3.075, 7.276], [8.261, 9.441, 5.545], [9.279, 2.384, 11.236], [1.726, 1.472, 7.211], [9.077, 6.026, 12.428], [1.272, 8.398, 12.109], [8.939, 3.014, 6.191], [4.393, 4.19, 7.218], [9.164, 0.213, 7.668], [5.529, 4.785, 6.16], [1.26, 9.932, 12.675], [5.599, 0.946, 6.374], [9.341, 0.075, 6.051], [2.491, 2.972, 11.273], [7.541, 5.536, 7.73], [2.897, 3.779, 6.613], [3.783, 2.034, 13.18], [0.413, 10.182, 5.789], [8.28, 0.438, 8.989], [9.19, 8.796, 17.3], [4.138, 5.215, 8.451], [7.196, 8.347, 6.177], [5.274, 3.38, 11.459], [7.249, 7.902, 11.786], [0.316, 7.633, 13.214], [0.215, 0.472, 13.405], [2.033, 8.724, 9.386], [0.318, 4.862, 14.03], [1.435, 9.415, 8.029], [3.192, 10.084, 6.14], [8.231, 4.339, 5.488], [9.91, 1.36, 12.316], [5.116, 2.912, 7.914], [6.744, 0.899, 8.704], [8.252, 6.45, 9.978], [7.1, 5.345, 6.17], [7.702, 2.66, 7.215], [7.386, 6.855, 8.673], [3.089, 7.538, 8.983], [7.171, 6.848, 5.49], [1.429, 3.881, 10.386], [4.32, 6.519, 9.357], [4.015, 2.388, 11.619], [7.964, 3.077, 11.904], [4.36, 10.286, 9.96], [7.802, 6.39, 11.537], [7.017, 9.456, 11.202], [1.708, 10.411, 6.772], [7.702, 8.119, 7.707], [9.097, 1.572, 5.4], [6.529, 3.742, 12.412], [3.209, 5.096, 13.124], [4.488, 10.1, 8.37], [6.295, 1.896, 7.512], [0.883, 8.316, 10.503], [2.653, 7.579, 12.273], [5.653, 8.899, 6.195], [4.717, 10.113, 6.76], [10.487, 3.394, 6.702], [4.372, 1.273, 10.529], [2.969, 6.024, 11.871], [4.251, 6.124, 10.905], [4.779, 6.018, 24.6], [3.546, 6.166, 20.02], [7.304, 9.629, 17.417], [6.218, 9.521, 23.074], [0.095, 2.483, 19.172], [2.023, 7.61, 15.9], [6.514, 9.595, 21.022], [7.94, 0.746, 20.44], [2.343, 7.754, 20.372], [6.822, 4.045, 18.741], [6.483, 2.35, 20.789], [5.627, 8.826, 16.639], [2.337, 6.02, 24.549], [0.967, 2.52, 23.068], [10.03, 9.52, 24.6], [5.103, 0.771, 22.782], [6.509, 5.998, 20.987], [5.474, 2.449, 18.873], [9.044, 2.752, 20.464], [10.352, 7.77, 22.786], [4.567, 2.225, 15.145], [5.104, 7.769, 22.787], [3.665, 9.401, 20.958], [10.353, 4.271, 22.784], [0.044, 9.662, 18.746], [2.337, 2.52, 24.542], [9.35, 6.812, 15.057], [8.884, 4.268, 24.177], [6.221, 2.52, 23.078], [7.745, 4.39, 20.449], [10.03, 6.019, 24.6], [7.79, 7.638, 20.477], [6.61, 0.456, 18.828], [5.103, 4.268, 22.786], [2.379, 0.767, 22.586], [3.621, 0.614, 15.839], [0.968, 6.02, 23.074], [2.337, 9.523, 24.547], [3.631, 4.267, 24.174], [7.588, 2.522, 24.556], [7.631, 4.265, 22.593], [9.742, 10.111, 14.349], [2.475, 4.497, 20.476], [5.058, 9.515, 19.564], [7.631, 0.775, 22.593], [1.478, 2.466, 20.917], [7.63, 7.769, 22.592], [4.778, 9.519, 24.598], [3.631, 0.768, 24.172], [3.62, 8.43, 18.605], [6.218, 6.018, 23.076], [1.165, 4.207, 19.029], [3.632, 7.768, 24.176], [7.588, 9.523, 24.547], [8.942, 9.3, 20.162], [2.381, 4.271, 22.588], [1.126, 9.661, 20.782], [8.882, 7.769, 24.176], [10.032, 2.518, 24.597], [10.352, 0.769, 22.782], [5.519, 2.648, 16.859], [1.134, 9.982, 16.846], [4.779, 2.517, 24.6], [4.135, 0.834, 19.291], [1.38, 0.919, 18.838], [2.518, 0.644, 20.534], [7.588, 6.021, 24.549], [1.231, 6.082, 21.024], [9.245, 0.852, 18.817], [2.38, 7.769, 22.592], [0.968, 9.52, 23.072], [8.884, 0.769, 24.177], [7.203, 8.748, 14.305], [1.664, 1.541, 16.444], [6.569, 8.088, 18.943], [0.942, 7.876, 18.906], [10.499, 2.758, 17.172], [0.036, 5.867, 17.517], [1.744, 5.392, 10.903], [3.284, 9.083, 16.596], [4.982, 5.924, 17.944], [0.184, 8.568, 15.509], [1.949, 3.543, 13.657], [8.806, 6.006, 19.815], [7.381, 0.326, 15.93], [8.4, 2.522, 15.456], [0.956, 1.584, 14.359], [3.984, 3.584, 19.423], [2.932, 3.234, 15.554], [10.448, 3.49, 10.932]]}, "structure_after_r2SCAN": {"cell_angstrom": [10.5, 10.5, 30.0], "elements": "Si O O O O O O O O O Si O Si O O Si Si Si O O O O Si O O O O O Si O O Si O O O Si Si O O O O O O O O Si O Si O O Si Si Si O Si Si Si Si O O Si O O Si O O O Si O O Si O O O Hf Hf Hf O O Hf Hf O O O O Hf O O O Hf O O Hf O O O Hf O O Hf Hf Hf O Hf O O O O Hf O Hf O O O Hf Hf O O O O Hf O Hf O Hf O O O O Hf O O O O O O O Hf O O O O Hf Hf Ra Yb O O O Ra O Yb Ra Yb Yb O O Ra O O O O", "tags": "101111111000101100001001001001001111110001001000101111111000110011000111211211111111222211121212121221211221222221112122212122121222112111211222111111111111111111", "positions_angstrom": [[10.183, 6.309, 13.705], [1.604, 3.578, 8.809], [9.018, 1.622, 9.835], [2.869, 9.823, 10.252], [6.835, 5.368, 12.108], [8.095, 9.648, 9.955], [7.152, 10.502, 12.362], [6.351, 3.325, 13.925], [5.493, 9.364, 10.628], [5.848, 6.997, 9.172], [1.526, 3.075, 7.276], [8.261, 9.441, 5.545], [9.362, 2.371, 11.221], [1.726, 1.472, 7.211], [9.176, 6.187, 12.446], [1.399, 8.455, 12.086], [8.939, 3.014, 6.191], [4.393, 4.19, 7.218], [9.164, 0.213, 7.668], [5.529, 4.785, 6.16], [1.428, 9.996, 12.624], [5.599, 0.946, 6.374], [9.341, 0.075, 6.051], [2.62, 3.04, 11.259], [7.541, 5.536, 7.73], [2.897, 3.779, 6.613], [3.911, 2.118, 13.184], [0.413, 10.182, 5.789], [8.28, 0.438, 8.989], [9.533, 8.942, 17.338], [4.138, 5.215, 8.451], [7.196, 8.347, 6.177], [5.412, 3.382, 11.422], [7.28, 7.949, 11.811], [0.538, 7.658, 13.23], [0.371, 0.514, 13.372], [2.044, 8.735, 9.385], [0.411, 4.9, 13.974], [1.435, 9.415, 8.029], [3.192, 10.084, 6.14], [8.231, 4.339, 5.488], [10.003, 1.342, 12.286], [5.116, 2.912, 7.914], [6.744, 0.899, 8.704], [8.28, 6.494, 9.971], [7.1, 5.345, 6.17], [7.702, 2.66, 7.215], [7.386, 6.855, 8.673], [3.104, 7.544, 9.003], [7.171, 6.848, 5.49], [1.502, 3.904, 10.394], [4.331, 6.516, 9.357], [4.133, 2.419, 11.614], [8.085, 3.098, 11.902], [4.381, 10.292, 9.962], [7.88, 6.464, 11.549], [7.019, 9.472, 11.186], [1.708, 10.411, 6.772], [7.702, 8.119, 7.707], [9.097, 1.572, 5.4], [6.653, 3.768, 12.386], [3.288, 5.208, 13.151], [4.488, 10.1, 8.37], [6.295, 1.896, 7.512], [0.901, 8.346, 10.507], [2.803, 7.659, 12.137], [5.653, 8.899, 6.195], [4.717, 10.113, 6.76], [10.487, 3.394, 6.702], [4.426, 1.277, 10.535], [3.044, 6.068, 11.855], [4.321, 6.062, 10.887], [5.183, 6.208, 24.557], [3.899, 6.338, 19.985], [7.668, 9.83, 17.424], [6.621, 9.711, 23.03], [0.473, 2.648, 19.15], [2.299, 7.767, 15.825], [6.88, 9.802, 20.996], [8.298, 0.937, 20.422], [2.736, 7.926, 20.334], [7.21, 4.177, 18.688], [6.864, 2.55, 20.781], [5.936, 9.062, 16.712], [2.741, 6.21, 24.506], [1.371, 2.71, 23.025], [10.433, 9.71, 24.557], [5.507, 0.961, 22.739], [6.885, 6.181, 20.954], [5.83, 2.638, 18.832], [9.416, 2.972, 20.412], [10.756, 7.96, 22.742], [4.769, 2.344, 15.14], [5.508, 7.959, 22.744], [4.045, 9.599, 20.932], [10.757, 4.461, 22.741], [0.402, 9.803, 18.767], [2.741, 2.71, 24.498], [9.536, 6.9, 15.076], [9.287, 4.459, 24.134], [6.624, 2.71, 23.035], [8.097, 4.561, 20.404], [10.433, 6.21, 24.557], [8.174, 7.802, 20.448], [6.991, 0.667, 18.817], [5.507, 4.459, 22.743], [2.782, 0.958, 22.543], [3.862, 0.721, 15.816], [1.372, 6.211, 23.031], [2.741, 9.714, 24.504], [4.035, 4.458, 24.131], [7.992, 2.713, 24.513], [8.035, 4.456, 22.55], [9.945, 10.112, 14.308], [2.851, 4.686, 20.438], [5.427, 9.707, 19.538], [8.034, 0.965, 22.55], [1.84, 2.629, 20.898], [8.034, 7.96, 22.549], [5.182, 9.709, 24.554], [4.035, 0.958, 24.129], [3.975, 8.609, 18.618], [6.621, 6.209, 23.033], [1.568, 4.358, 18.996], [4.036, 7.958, 24.132], [7.992, 9.713, 24.504], [9.312, 9.456, 20.174], [2.785, 4.462, 22.544], [1.511, 9.856, 20.759], [9.286, 7.959, 24.133], [10.435, 2.708, 24.554], [10.756, 0.959, 22.739], [5.713, 2.795, 16.837], [1.41, 10.1, 16.828], [5.182, 2.707, 24.557], [4.517, 1.018, 19.274], [1.769, 1.094, 18.782], [2.891, 0.829, 20.491], [7.992, 6.211, 24.506], [1.618, 6.271, 21.0], [9.651, 0.999, 18.88], [2.784, 7.96, 22.548], [1.372, 9.71, 23.029], [9.287, 0.959, 24.133], [7.422, 8.922, 14.322], [1.883, 1.639, 16.408], [6.952, 8.284, 18.951], [1.331, 8.054, 18.889], [10.781, 2.906, 17.166], [0.374, 6.006, 17.512], [1.798, 5.423, 10.909], [3.548, 9.202, 16.614], [5.468, 6.188, 17.979], [0.403, 8.669, 15.555], [2.093, 3.606, 13.663], [9.154, 6.169, 19.782], [7.776, 0.51, 15.958], [8.727, 2.73, 15.333], [1.083, 1.654, 14.315], [4.386, 3.754, 19.471], [3.103, 3.301, 15.513], [10.539, 3.472, 10.939]]}, "run_times": ["melt and quench of 2 cells with the learned potential PET-MAD, 64 runs (162 atoms): 2,057 to 6,083 s each on 4 vCPUs (AMD EPYC, Intel Xeon).", "r²SCAN relaxation in VASP, 128 runs (162 atoms): 1,213 to 7,098 s each on 16 vCPUs (AMD EPYC, Intel Xeon).", "HSE06 single point in VASP, 4 runs (162 atoms): 1,849 to 2,240 s each on 16 vCPUs (AMD EPYC, Intel Xeon)."]}